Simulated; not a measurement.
{"formula": "Ba(IO3)2·H2O", "space_group": "C2/c", "property": "electric field gradients and quadrupole couplings", "method": {"name": "r²SCAN", "program": "dft", "known_error": "In our tests on 74 crystals, 83 quadrupole couplings of various elements lay typically 10% from the measured ones, and within 25% four times in five, though small ones can be far off."}, "notes": ["The gradients are for atoms at rest. Vzz is the tensor's principal value of largest size. A coupling is the size of eQVzz/h, for the isotope's tabulated quadrupole moment Q (Stone, IAEA, INDC(NDS)-0833, 2021). A site's number counts its element's sites in the structure's order.", "Spin–orbit coupling is left out, which can move the gradients at and beside I. In our tests it moved some heavy elements' by next to nothing, and Bi's in Bi₂Se₃ by over half.", "Our tests had no ²H. Where water or a CH₃, NH₃ or NH₄ group turns, a measured coupling is an average, and can be far smaller.", "The remaining notes are on the crystal's structure and ground state.", "The gap in r²SCAN is typically 20 to 30% too narrow, by our tests."], "caution": "Some of these results are doubtful; see the notes after them.", "values": {"sites": {"Ba": {"Vzz_1e21_V_per_m2": 10.2, "asymmetry": 0.1, "isotope": "137Ba", "quadrupole_coupling_size_MHz": 58.3, "highest_NQR_line_MHz": 29.2}, "H": {"Vzz_1e21_V_per_m2": 3.71, "asymmetry": 0.12, "isotope": "2H", "quadrupole_coupling_size_MHz": 0.256, "highest_NQR_line_MHz": 0.2}, "I": {"Vzz_1e21_V_per_m2": -53.8, "asymmetry": 0.08, "Vzz_axis": "at 60° to its shortest bond (to O)", "isotope": "127I", "quadrupole_coupling_size_MHz": 895, "highest_NQR_line_MHz": 268}, "O1": {"Vzz_1e21_V_per_m2": -14.0, "asymmetry": 0.86, "isotope": "17O", "quadrupole_coupling_size_MHz": 8.69, "highest_NQR_line_MHz": 2.35}, "O2": {"Vzz_1e21_V_per_m2": 14.0, "asymmetry": 0.08, "isotope": "17O", "quadrupole_coupling_size_MHz": 8.66, "highest_NQR_line_MHz": 2.59}, "O3": {"Vzz_1e21_V_per_m2": 14.2, "asymmetry": 0.15, "isotope": "17O", "quadrupole_coupling_size_MHz": 8.77, "highest_NQR_line_MHz": 2.62}, "O4": {"Vzz_1e21_V_per_m2": 14.6, "asymmetry": 0.07, "isotope": "17O", "quadrupole_coupling_size_MHz": 9.01, "highest_NQR_line_MHz": 2.7}}}, "structure": {"cell": {"a": 13.22, "b": 8.024, "c": 9.031, "beta": 131.3}, "sites": [["Ba", "4e", 0, 0.14, 0.25], ["H", "8f", 0.033, 0.2647, 0.8625], ["I", "8f", 0.1861, 0.4641, 0.6961], ["O", "4e", 0, 0.8045, 0.25], ["O", "8f", 0.0871, 0.3444, 0.0926], ["O", "8f", 0.1467, 0.0493, 0.6335], ["O", "8f", 0.1847, 0.4076, 0.5007]], "relaxed_in": "r²SCAN", "starting_structure": "a measured one from the Crystallography Open Database"}, "ground_state": {"method": "r²SCAN", "program": "dft", "energy_above_hull_meV_per_atom": 0, "magnetic_order": "none"}, "notes_on_the_results": {"notes": ["Among the atoms of I, Vzz lies along 2 different directions.", "By Löwdin's projections, I's p orbital along the axis of Vzz holds 1.20 electrons, and the two across it 0.84 each on average. These counts move charge from anions to cations, so they compare only between sites with like neighbours, and to about 0.03 electron. In our tests such counts followed large changes of a gradient, but not always those of about 10%.", "Where the asymmetry is near 1, Vzz's sign and axis say little."]}, "run_times": {"this_property": ["r²SCAN single point with electric field gradients (24 atoms, 108 k-points): 11 s on 16 vCPUs (AMD EPYC).", "r²SCAN single point (24 atoms, 108 k-points): 17 s on 16 vCPUs (AMD EPYC).", "Together these used 7.5 vCPU-minutes."]}}